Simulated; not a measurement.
{"property": "XPS core-level shifts at a defect", "host": "bulk hexagonal BN", "formula": "BN", "space_group": "P6_3/mmc", "defect": "Al on a site of B next to Si on a site of B", "symbol": "Al_B–Si_B(-1)", "charge": -1, "series": ["Core-level shifts of Si in bulk hexagonal BN", "Core-level shifts of Al in bulk hexagonal BN", "Core-level shifts of the host's atoms around a guest on a site of B next to Si on a site of B in bulk hexagonal BN"], "method": "Every value is calculated by DFT, and not measured, in the plane-wave PAW program VASP 6.6.1. The cell has 168 sites, on the measured lattice (Wyckoff, Crystal Structures, volume 1, 1963), with one mean-value k-point, a cutoff of 410 eV and the PAW files Al_GW, B_GW, N and Si_GW. The start is the lowest state of this charge in an earlier search of many sites, shapes and spins, in r²SCAN and HSE06. Its relaxation is in the meta-GGA r²SCAN, as a closed shell. That state's bonds, charges and core levels are used to choose at most three atoms, within 5.5 Å of the defect. On that structure, r²SCAN, the screened hybrid HSE06 and the GGA PBEsol give each one's binding energy as the difference of two total energies (ΔSCF), without and with a whole core hole. Its electron leaves the cell, the valence electrons relax, and the atoms and the other core electrons are held. The hole has no spin, and there is no spin–orbit coupling. Such an energy holds a constant of the PAW file, so only its shift is given, from a reference in the same supercell. Our own code aligns each cell with the perfect one by its far atoms' core levels, and takes out the potential of a charged defect's images, as Kumagai and Oba's point charges (Phys. Rev. B 89, 195205) in the crystal's calculated static permittivity. Bader charges are from critic2, with the smooth valence density summed in the whole density's basins, so they can differ from all-electron ones. The warm-ups start from neutral atoms' density, which in a charged cell draws a harmless warning from VASP's mixer (BRMIX).", "definitions": "A positive shift is to a higher binding energy. It's that between two peaks of one sample, with one Fermi level, in the limit of few defects. A defect that moves the Fermi level also moves all the peaks together, which isn't counted. A charged defect's own potential is counted, with no screening by free carriers or by a nearby defect of the other sign. The initial-state part is from the Kohn–Sham core level in the ground state, and the screening part is the rest, which is negative where the electrons screen the hole better than at the reference. The final state is the one that an SCF with a closed shell reached, and there are no satellites, widths or intensities. Few atoms lie beside a dilute defect, so a shift doesn't show that its peak could be seen. A small v is a vacancy.", "lab_check": "This method missed its lab check, whose mark was a mean miss of 25%. On 36 shifts of a host's atom with one or two known bonds changed, r²SCAN's mean miss was 0.63 eV, or 56% of the measured shifts' mean size (59% in HSE06 and 52% in PBEsol). Of the 34 that were measured at 0.3 eV or more, it gave 33 the right sign and 1 almost no shift, but it gave the smaller shift of Si–H in silicon the wrong sign. All are lines of O, C, Si, Ge or As, so no metal's line was checked, and none was measured at a lone defect in a bulk crystal. They are of the same bond at a surface, at an interface or in a film, where its strain, screening and charge differ. Our shift was too large in 13 of the 14 where our defect was charged (mostly O–H), and too small in 15 of the 22 where it was neutral. On 6 shifts between two forms of a guest, mostly in heavily doped or implanted samples, r²SCAN's mean miss was 2.55 eV (89%), with every sign right. Most of that miss is from two shifts in SiO₂ between forms of opposite charge, which it made about 2.5 times too large.", "known_error": "In our tests in r²SCAN, a cell about twice as large moved 35 shifts at 16 charged defects by a mean 0.02 eV (1.5% of their mean size) and at most 0.08, and 12 shifts at 6 neutral ones by a mean 0.04 eV (6%) and at most 0.15, at a deep defect in silicon. A cutoff of 600 eV with harder PAW files for the light elements moved 20 shifts by a mean 0.01 eV (0.7%). Like atoms' core levels in the perfect cells differ by up to 0.04 eV, and mostly by under 0.01, so a shift of under 0.1 eV means little. Searching 61 defects again, with three times the random moves, found a lower state at 7 of their 183 stable charges (4%).", "notes": ["In our tests on a few gas molecules, the frozen core of this PAW file for Si made Si 2p shifts about 10% larger than all-electron ΔSCF's in PySCF with bonds to F or Cl, and about 20% with bonds to O.", "In our tests on a few gas molecules, the frozen core of this PAW file for Al put two Al 2p shifts a mean 0.15 eV (12%) off all-electron ΔSCF's in PySCF."], "lines": [{"line": "Si 2p", "atom": "Si1", "which": "the defect's own Si", "neighbours_in_r²SCAN": "3 N at 1.72 to 1.76 Å and 1 B at 2.13 Å", "Bader_charge_in_r²SCAN_e": 2.25, "against": "the line of Si_B(+1) in the same crystal", "shift_eV": {"r²SCAN": -3.71, "HSE06": -3.74, "PBEsol": -3.5}, "agreement_between_methods": "The three methods agree on the sign. They span 0.24 eV, or 7% of their mean size.", "parts_in_r²SCAN_eV": {"initial_state": -3.47, "screening": -0.24}, "alignment_and_images_included_in_r²SCAN_eV": -1.3, "reference_sites_in_r²SCAN": [{"neighbours": "4 N at 1.66 to 1.96 Å", "Bader_charge_e": 3.06}]}, {"line": "Al 2p", "atom": "Al2", "which": "the defect's own Al", "neighbours_in_r²SCAN": "4 N at 1.74 to 2.09 Å", "Bader_charge_in_r²SCAN_e": 2.4, "against": "the line of Al_B(0) in the same crystal", "shift_eV": {"r²SCAN": -0.57, "HSE06": -0.58, "PBEsol": -0.57}, "agreement_between_methods": "The three methods agree on the sign. They span 0.01 eV, or 2% of their mean size.", "parts_in_r²SCAN_eV": {"initial_state": -0.53, "screening": -0.04}, "alignment_and_images_included_in_r²SCAN_eV": -0.59, "reference_sites_in_r²SCAN": [{"neighbours": "4 N at 1.75 to 2.09 Å", "Bader_charge_e": 2.4}]}, {"line": "N 1s", "atom": "N4", "which": "the N whose bonds the defect changes most, or one of several such, which is on or near a site of its own, 1.7 Å from the nearest part of the defect", "neighbours_in_r²SCAN": "1 B at 1.40 Å, 1 Si at 1.72 Å and 1 Al at 1.74 Å", "Bader_charge_in_r²SCAN_e": -2.29, "against": "the line of N in the perfect crystal", "shift_eV": {"r²SCAN": -2.66, "HSE06": -2.67, "PBEsol": -2.54}, "agreement_between_methods": "The three methods agree on the sign. They span 0.13 eV, or 5% of their mean size.", "parts_in_r²SCAN_eV": {"initial_state": -2.44, "screening": -0.22}, "alignment_and_images_included_in_r²SCAN_eV": -0.51, "reference_sites_in_r²SCAN": [{"neighbours": "3 B at 1.45 Å", "Bader_charge_e": -2.22}]}], "structure_in_r²SCAN": {"shape": "One Si lies 0.85 Å from a 3-fold site of B, with 3 N at 1.72 to 1.76 Å and 1 B at 2.13 Å. One Al lies between the sites, with 4 N at 1.74 to 2.09 Å. A 3-fold site of B is empty, 2.25 Å from the Si and 1.03 Å from the Al. Those two atoms are 2.82 Å apart.", "largest_force_eV_per_Å": 0.02, "triplet_above_the_closed_shell_at_this_structure_and_k_point_eV": 3.35, "nearest_and_most_shifted_atoms": {"columns": "atom, x, y and z (Å from the defect's middle), Bader charge (e), and initial-state shift (eV; Al 2p, B 1s, N 1s and Si 2p) from its own site in the perfect crystal, or for one of the defect's own atoms from its reference", "rows": ["Si1 0.849 -1.179 0.819 +2.25 -3.47", "Al2 -0.421 0.642 -0.924 +2.40 -0.53", "N3 -1.791 -0.137 -0.126 -2.25 -1.75", "N4 1.091 -0.098 -0.495 -2.29 -2.44", "N5 2.217 -2.229 0.530 -2.24 -1.35", "N6 -0.501 -2.209 0.366 -2.25 -1.24", "N7 -0.400 2.320 -0.380 -2.25 -1.75", "N8 -0.440 0.438 -3.002 -2.31 +0.83", "B9 0.812 -0.408 2.803 +1.62 -1.69", "B10 -1.752 -1.532 0.147 +2.22 -1.13", "B11 2.197 0.707 -0.173 +2.22 -1.01", "B12 -2.954 0.657 0.005 +2.22 -0.84", "B13 3.411 -1.485 0.264 +2.22 -0.80", "B14 -0.438 1.905 -3.272 +2.21 +0.28", "B15 -1.651 2.909 -0.083 +2.22 -0.82", "B16 0.865 2.921 -0.144 +2.22 -0.82", "N17 0.815 -1.795 3.494 -2.20 -1.51", "N18 -0.452 0.400 3.159 -2.20 -1.47", "N19 2.080 0.400 3.169 -2.20 -1.41"]}, "references": {"Al_B(0)": "One Al lies 0.96 Å from a 3-fold site of B, with 4 N at 1.75 to 2.09 Å.", "Si_B(+1)": "One Si lies 0.85 Å from a 3-fold site of B, with 4 N at 1.66 to 1.96 Å."}, "primitive_cell_Å": ["2.5040 0.0000 0.0000", "-1.2520 2.1685 0.0000", "0.0000 0.0000 6.6610"], "supercell_matrix": [[-2, 3, -1], [-2, 3, 1], [5, 3, -1]], "nearest_image_Å": 12.8}, "run_times": ["r²SCAN relaxation in VASP, with core levels and a triplet's single point, 3 runs (168 atoms): 327 to 542 s each on 16 vCPUs (AMD EPYC, Intel Xeon).", "r²SCAN relaxation of the perfect cell in VASP, with core levels (168 atoms): 107 s on 16 vCPUs (AMD EPYC).", "r²SCAN single point in VASP, and its Bader charges in critic2, 4 runs (168 atoms): 100 to 213 s each on 16 vCPUs (AMD EPYC, Intel Xeon).", "r²SCAN single points without a core hole and with each, in VASP, from a semilocal warm-up, 4 runs (168 atoms): 156 to 498 s each on 16 vCPUs (AMD EPYC).", "HSE06 single point without a core hole, in VASP, from a semilocal warm-up, 4 runs (168 atoms): 444 to 569 s each on 16 vCPUs (Intel Xeon).", "HSE06 single point with a core hole, in VASP, from a semilocal warm-up, 6 runs (168 atoms): 401 to 595 s each on 16 vCPUs (AMD EPYC, Intel Xeon).", "PBEsol single points without a core hole and with each, in VASP, from a semilocal warm-up, 4 runs (168 atoms): 113 to 249 s each on 16 vCPUs (AMD EPYC, Intel Xeon).", "PBEsol single point without a core hole, in VASP, from a semilocal warm-up (168 atoms): 57 s on 16 vCPUs (AMD EPYC)."]}